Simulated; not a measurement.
{"formula": "ZnPdCl6", "space_group": "P-31c", "property": "band gap", "method": {"name": "HSE06, without phonons or spin–orbit coupling, but for the values that name the coupling", "program": "dft", "known_error": "We have no test on such crystals, and in our tests on nine compounds of Pd, Pt or Ir without moments, none an oxide, fluoride or chloride, HSE06 missed the measured gap by 0.3 eV on average, either way."}, "notes": ["If this gap lies between the filled and the empty d levels of Pd, excitations within that shell can absorb light far below it.", "HSE06's band edges were sought on its k-mesh, at points where the ground state's bands lie at or near their edges, and where its own levels pointed to a narrower gap. So a place that symmetry doesn't fix is usually taken from those bands, and is only rough.", "Coordinates of k are in the reciprocal axes of the conventional cell."], "values": {"band_gap_eV": 2.66, "gap_type": "indirect, but nearly direct", "valence_top_at": "M", "conduction_bottom_at": "near k = (0.41, −0.18, 0.36)", "least_direct_gap_eV": 2.68, "least_direct_gap_at": "near k = (0.49, −0.25, 0.45)", "band_gap_with_spin_orbit_eV": 2.66}, "structure": {"cell": {"a": 6.059, "c": 11.284}, "sites": [["Zn", "2a", 0, 0, 0.25], ["Pd", "2c", "1/3", "2/3", 0.25], ["Cl", "12i", 0.0256, 0.3479, 0.1305]], "relaxed_in": "r²SCAN+rVV10", "starting_structure": "a guess, made by putting other elements into another crystal's structure, and relaxing or resizing it with learned potentials"}, "ground_state": {"method": "r²SCAN+rVV10", "program": "dft", "energy_above_hull_meV_per_atom": 0, "band_gap_eV": 1.65, "magnetic_order": "none"}, "notes_on_the_results": {"notes": ["Spin–orbit coupling doesn't change the gap in r²SCAN on this structure, and so is taken not to change HSE06's.", "The remaining notes are on the crystal's structure and ground state.", "The crystal's relaxation began in space group C2/c with 16 atoms in the primitive cell, and ended within 0.03 Å of the higher symmetry of space group P-31c."]}, "run_times": {"this_property": ["HSE06 single point with band energies (16 atoms, 30 k-points, bands at 8 k-points): 57 s on 16 vCPUs (Intel Xeon).", "r²SCAN single point (16 atoms, 32 k-points): 12 s on 4 vCPUs (Intel Xeon).", "r²SCAN single point (16 atoms, 108 k-points): 10 s on 16 vCPUs (Intel Xeon).", "r²SCAN single point with band energies, 3 runs (16 atoms, 32 k-points): from 11 s (bands at 55 k-points) to 16 s (bands at 67 k-points) on 16 vCPUs (Intel Xeon), summing to 41 s.", "r²SCAN+SOC single point with band energies (16 atoms, 32 k-points, with a search for the band edges over many further k-points): 26 s on 16 vCPUs (Intel Xeon).", "Together these used 37 vCPU-minutes.", "Of these, the runs added for a study of the band edges with spin–orbit coupling (methods run: r²SCAN, r²SCAN+SOC) used 21 vCPU-minutes.", "A calculation may also rest on runs that weren't added for it."]}}